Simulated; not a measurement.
{"material": "amorphous Ge₂₀Sb₁₄Se₆₆", "nominal_atomic_percent": {"Ge": 20.0, "Sb": 14.0, "Se": 66.0}, "how_its_cells_were_made": "A learned potential (a NEP) cooled 6 melts of about 100 atoms (starting temperature 1200 K) at 0.7 K/ps, under 0.3 GPa, and another, PET-MAD, annealed them. VASP, in r²SCAN+rVV10 without spin, then relaxed each glass's atoms and volume at 0 K. The melts were cooled under a load, which was chosen to bring six trial glasses near their measured densities. So fast a quench leaves more disorder than a real glass has, and the composition may really crystallise or unmix.", "cell": "Number 4 of 6. One cell's values scatter about the glass's.", "atoms_in_the_cell": {"Ge": 20, "Sb": 14, "Se": 66}, "structure": {"method": "A learned potential's quench, last relaxed in r²SCAN+rVV10 by our DFT code.", "cubic_cell_side_angstrom": 14.623, "positions_angstrom": {"Ge": [[11.33, 6.29, 9.26], [8.27, 2.82, 14.42], [6.55, 13.31, 3.51], [7.86, 12.59, 12.44], [6.65, 3.52, 7.41], [3.33, 14.29, 2.29], [5.37, 2.41, 0.85], [10.52, 0.02, 13.95], [1.62, 5.45, 4.47], [8.09, 10.97, 5.73], [3.96, 8.47, 14.32], [2.51, 11.52, 8.09], [5.96, 9.32, 12.14], [13.28, 0.5, 8.46], [10.38, 2.67, 7.95], [11.49, 8.69, 12.69], [0.28, 4.25, 1.96], [8.82, 8.27, 3.39], [0.35, 5.7, 9.49], [12.6, 11.56, 12.82]], "Sb": [[5.82, 10.63, 8.62], [6.39, 0.52, 10.79], [0.11, 12.22, 2.28], [8.3, 14.52, 6.31], [1.91, 4.33, 12.77], [14.58, 9.04, 14.52], [1.66, 0.87, 6.95], [11.79, 3.38, 0.12], [3.52, 4.61, 8.54], [6.55, 6.72, 1.52], [12.53, 9.99, 3.93], [8.95, 6.57, 6.58], [4.59, 3.39, 4.62], [13.74, 11.93, 6.94]], "Se": [[4.4, 10.61, 13.36], [13.38, 7.44, 9.21], [12.21, 13.06, 8.77], [8.29, 2.75, 9.01], [13.32, 7.25, 13.1], [1.15, 14.46, 3.22], [10.54, 7.11, 4.59], [9.08, 12.87, 14.49], [9.75, 7.91, 8.67], [4.92, 0.44, 3.89], [10.83, 5.36, 11.45], [11.17, 4.86, 7.25], [0.11, 4.39, 7.47], [11.9, 2.09, 9.65], [9.48, 1.73, 12.65], [9.16, 10.61, 3.65], [11.29, 1.07, 1.3], [6.78, 7.34, 4.11], [4.65, 14.23, 9.0], [10.45, 1.39, 5.99], [8.75, 8.17, 1.06], [3.86, 9.84, 7.11], [3.64, 0.86, 0.27], [3.79, 11.95, 2.12], [12.36, 12.53, 3.22], [1.29, 6.37, 2.29], [0.29, 11.1, 12.93], [4.55, 8.37, 1.95], [8.75, 14.09, 3.78], [3.76, 5.8, 5.4], [12.36, 13.92, 12.61], [0.56, 2.97, 14.61], [5.97, 12.02, 5.38], [9.47, 12.32, 7.08], [5.74, 13.56, 12.77], [14.43, 4.17, 11.23], [12.58, 4.42, 2.34], [3.17, 2.29, 11.75], [8.13, 10.23, 12.05], [3.8, 12.19, 10.05], [0.84, 0.61, 9.39], [4.87, 2.04, 7.46], [0.54, 10.35, 4.02], [2.45, 13.07, 6.31], [2.4, 6.78, 9.69], [1.22, 3.16, 3.9], [0.46, 10.68, 8.79], [9.64, 7.25, 12.14], [13.77, 0.91, 6.19], [14.57, 6.21, 5.98], [9.53, 4.63, 0.59], [4.55, 4.24, 2.1], [8.52, 13.6, 10.43], [5.69, 7.2, 13.2], [6.19, 3.49, 13.51], [12.15, 9.94, 6.47], [7.43, 1.52, 1.59], [7.21, 3.63, 5.12], [11.7, 10.35, 10.98], [5.95, 5.61, 8.34], [7.32, 9.02, 6.81], [4.67, 3.83, 10.76], [11.53, 10.24, 14.55], [5.37, 8.54, 10.03], [6.02, 12.22, 1.46], [1.93, 7.7, 13.43]]}}, "density": {"method": "The volume that VASP's r²SCAN+rVV10 gave after the learned potential's quench.", "known_error": "It was about 4% under the measured density in 32 chalcogenide glasses and films.", "g_per_cm3": 4.44}, "thermal_conductivity": {"method": "Calculated by the harmonic theory of Allen and Feldman, in r²SCAN+rVV10 without spin, by our plane-wave PAW DFT code. That relaxed the cell's atoms again at its volume, to 0.003 eV/Å, and found its force constants by perturbation theory, at 300 eV and Γ. They were interpolated to 4×4×4 wavevectors, with the long-ranged forces of the Born charges. A mode's diffusivity sums its couplings to the others by the heat flux, and we gave that sum's delta function a Gaussian's standard deviation of 0.38 meV, which is four spacings of the lower half of the modes. The modes have Bose–Einstein statistics, and the structure is frozen at every temperature. Anharmonicity, the long free paths of sound waves, any electrons' heat and a film's interfaces are left out.", "known_error": "It usually reads low, and it failed its check on changes. For about 35 chalcogenide glasses and films at room temperature, it gave a median of about 0.75 of the measured value, and 0.6 to 1.15 for eight in ten. Most bulk selenides read about 0.7, as did Ge₂Sb₂Te₅, the best-measured film, while one laboratory's films and two Te-rich glasses mostly read high. It followed the changes among bulk Ge–Ga–Se glasses, but among like tellurides it did worse than assuming none. Other temperatures are unchecked, and many such glasses soften or crystallise below 600 K.", "at_300_k_w_per_m_k": 0.144, "along_x_y_and_z_at_300_k_w_per_m_k": [0.179, 0.123, 0.129], "by_temperature_w_per_m_k": {"100 K": 0.129, "150 K": 0.137, "200 K": 0.141, "250 K": 0.143, "300 K": 0.144, "400 K": 0.145, "500 K": 0.145, "600 K": 0.146}}, "dielectric_response": {"method": "Perturbation theory in r²SCAN+rVV10 by our DFT code, on one shifted k-point, with the ions' part from the harmonic modes at Γ. One soft mode can dominate that part in a cell.", "known_error": "These weren't checked against measurements, and defect levels in a quenched cell's gap can inflate them. In 99 chalcogenide cells the electronic constant was a median 6% above that of a method in VASP, and the static one 9%.", "electronic_dielectric_constant": 6.93, "static_dielectric_constant": 12.1, "mean_born_charges_e": {"Ge": 2.43, "Sb": 2.7, "Se": -1.31}}, "run_times": ["r²SCAN+rVV10 relaxation, perturbation theory with a field and Allen–Feldman sums in our DFT code (100 atoms): 1,180 s on 16 vCPUs (AMD EPYC)."]}